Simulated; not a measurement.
{"reaction": "Y(OSiMe3)3 → Y(OSiMe3)2 + OSiMe3", "what": "Loss of OSiMe3 from tris(trimethylsiloxo)yttrium as a radical, in the gas", "ligands": {"OSiMe3": "trimethylsiloxo"}, "about": "Each species is calculated as one uncharged molecule in vacuum, in its lowest form found, whatever its form in a real solid, liquid or vapour. Molecules are chosen to fill series, and some have never been made.", "series": ["Loss of OSiMe3 from M(OSiMe3)3 as a radical, in the gas", "Loss of X from YX3 as a radical, in the gas", "Loss of OSiMe3 from Y(OSiMe3)Z2 as a radical, in the gas"], "method": {"program": "The DFT code, in Gaussian basis sets, with all electrons and scalar relativity (X2C).", "structures": "Shapes, conformers and spins were searched with the learned potential OrbMol-v2. The lowest few of each spin were then relaxed in PBE0-D3(BJ), which also gave the harmonic vibrations. That used x2c-TZVPPall on C and H, and the energies' basis on other atoms.", "energies": "Single points on those structures, each with a search for lower electronic states, in x2c-TZVPPall (quadruple zeta from K on) with added diffuse functions, and with no counterpoise correction. Open shells are unrestricted, and so is a singlet where that lowers it. Each species has the spin that is lowest in ωB97M-V, which is the main method. ωB97M(2) is a double hybrid. Its second-order term can fail badly for a partly filled d shell, above all in the first row.", "CCSD(T)": "On restricted Hartree–Fock orbitals, in x2c-TZVPPall, plus MP2's change on going to x2c-QZVPPall with added diffuse functions. Hf to Hg instead have cc-pwCVTZ-PP and cc-pwCVQZ-PP, with core potentials. The valence is correlated, with any shells just under it, and the rest is frozen. It isn't extrapolated to a complete basis.", "thermal_terms": "An ideal gas at 1 bar, of rigid rotors with PBE0-D3(BJ)'s unscaled harmonic vibrations. The entropy of modes under about 100 cm⁻¹ is damped by Grimme's formula. Only one conformer counts, so entropies and free energies of floppy molecules are rough. All the methods share these terms, and the spin–orbit shift.", "charges_and_bond_orders": "Intrinsic charges and spin populations come from the DFT code's own form of intrinsic atomic orbitals, and bond orders are Wiberg–Mayer indices in similar orbitals.", "spin_orbit_coupling": "Its shift is that of self-consistent two-component PBE0, in a triple-zeta basis with spin–orbit core potentials on heavy atoms. A light degenerate radical has its first-order lowering instead, and a free F, Cl or Br atom has its hydride's shift plus that lowering (an atom's from the DFT code's built-in PBE atom)."}, "check_against_measurements": "This reaction counts as unchecked, as the check had too few cases like it. On 30 measured transition metals' bond enthalpies (nearly all to F, Cl or methyl, and none of them to Zr or Hf), ωB97M-V is off by a mean of 18 kJ/mol (4.8%), and passes the marks that were set beforehand.", "check_of_the_search": "Of 139 random reactions that were searched again, with 2.5 times the effort and other random starts, 0 of 263 species and 2 of 32 saddles came out over 4 kJ/mol lower. The largest fall in a barrier was 41 kJ/mol (13%). The reaction enthalpies moved by a mean of 0.1 kJ/mol (0.04%). That leaves out 1 whose repeat hadn't ended.", "products_less_reactants": {"enthalpy_at_298_K_kJ_per_mol": {"ωB97M-V": 540.5, "PBE0-D3(BJ)": 513.9, "r²SCAN-D4": 510.3, "ωB97M(2)": 533.1, "CCSD(T)": 545.5}, "agreement": "The 5 values agree on its sign. They span 35 kJ/mol, or 7% of ωB97M-V's.", "its_parts_kJ_per_mol": {"ωB97M-V electronic energy": 547.4, "spin–orbit shift": -0.7, "PBE0-D3(BJ) zero-point energy": -4.6, "heating to 298 K": -1.6}, "PBE0-D3(BJ)_entropy_at_298_K_J_per_mol_K": 148, "ωB97M-V_Gibbs_energy_at_1_bar_kJ_per_mol": {"298 K": 496, "500 K": 463, "700 K": 429}, "D3(BJ)_dispersion's_part_of_PBE0's_value_kJ_per_mol": 2.5}, "the_broken_bond_in_PBE0-D3(BJ)": {"ligand": "OSiMe3", "distances_Å": {"Y–O": 2.042}, "bond_order": 0.85, "relaxed_force_constant_N_per_m": 273, "ligand's_intrinsic_charge_e": -0.5, "ligand's_Bader_charge_e": -0.76, "electronic_energy_to_part_the_unrelaxed_fragments_kJ_per_mol": 534, "their_relaxation_afterwards_kJ_per_mol": {"the rest": -7, "the ligand": -7}}, "ceilings_on_the_rate": {"method": "A rough ceiling, as no path was searched: the equilibrium constant, times the rate at which the two products would rejoin if every collision of hard spheres 5 Å across did so, and at most kT/h. A barrier to rejoining, a change of spin or the need to line up makes the real rate lower, perhaps by powers of ten. It's the forward rate alone, in the high-pressure limit, so a small molecule at a reactor's pressure can be far slower, and a surface far faster. The rates aren't checked against measurements, and an error of 10 kJ/mol changes one 8-fold at 300 °C. The methods share their entropies, whose error can be tenfold too, and isn't in the spread.", "200 °C": {"log10_of_the_rate_per_s": {"ωB97M-V": -41.9, "PBE0-D3(BJ)": -39.0, "r²SCAN-D4": -38.6, "ωB97M(2)": -41.1, "CCSD(T)": -42.5}, "spread_across_methods_in_powers_of_ten": 3.9, "in_ωB97M-V": {"set_by": "the products' parting", "ΔH_kJ_per_mol": 538, "log10_of_the_prefactor_of_exp(−ΔH/RT)_per_s": 17.5}}, "300 °C": {"log10_of_the_rate_per_s": {"ωB97M-V": -31.4, "PBE0-D3(BJ)": -29.0, "r²SCAN-D4": -28.7, "ωB97M(2)": -30.7, "CCSD(T)": -31.9}, "spread_across_methods_in_powers_of_ten": 3.2, "in_ωB97M-V": {"set_by": "the products' parting", "ΔH_kJ_per_mol": 537, "log10_of_the_prefactor_of_exp(−ΔH/RT)_per_s": 17.5}}, "400 °C": {"log10_of_the_rate_per_s": {"ωB97M-V": -24.0, "PBE0-D3(BJ)": -22.0, "r²SCAN-D4": -21.7, "ωB97M(2)": -23.5, "CCSD(T)": -24.4}, "spread_across_methods_in_powers_of_ten": 2.7, "in_ωB97M-V": {"set_by": "the products' parting", "ΔH_kJ_per_mol": 535, "log10_of_the_prefactor_of_exp(−ΔH/RT)_per_s": 17.5}}}, "species": [{"species": "Y(OSiMe3)3", "name": "tris(trimethylsiloxo)yttrium", "formula": "C9H27O3Si3Y", "spin": "singlet", "starts_relaxed": {"by the learned potential": 48, "by DFT, until clearly higher": 2}, "in_PBE0-D3(BJ)": {"bonds_to_the_centre": [{"ligand": "OSiMe3", "count": 3, "distances_Å": {"Y–O": 2.042}, "bond_order": 0.85, "relaxed_force_constant_N_per_m": 273, "ligand's_intrinsic_charge_e": -0.5}], "angles_degrees": {"O–Y–O": [120]}, "centre's_charge_e": {"intrinsic": 1.5, "Bader": 2.27}, "dipole_moment_D": 0.49, "highest_filled_level_eV": -7.59, "orbital_gap_eV": 5.88, "zero_point_energy_kJ_per_mol": 902.3, "entropy_at_298_K_J_per_mol_K": 827, "strongest_harmonic_infrared_bands_[cm⁻¹,km/mol]": [[760, 159], [854, 638], [958, 2887], [1270, 380], [3125, 261]], "atoms_Å": "Y 0.000 0.000 0.000; C -1.914 4.191 -0.543; Si -2.540 2.639 0.295; C -2.844 2.989 2.109; C -4.142 2.099 -0.511; O -1.431 1.449 0.146; H -0.982 4.534 -0.088; H -1.721 4.012 -1.604; H -2.640 5.005 -0.468; H -3.203 2.095 2.625; H -1.926 3.315 2.605; H -3.591 3.776 2.243; H -3.995 1.888 -1.573; H -4.908 2.873 -0.428; H -4.532 1.193 -0.039; C 2.286 -1.101 -3.925; Si 2.557 0.225 -2.630; C 4.242 -0.006 -1.847; C 2.471 1.911 -3.439; O 1.401 0.106 -1.482; H 2.331 -2.098 -3.480; H 3.046 -1.051 -4.709; H 1.309 -0.989 -4.403; H 4.315 -0.980 -1.358; H 5.039 0.056 -2.592; H 4.432 0.762 -1.092; H 2.625 2.706 -2.705; H 3.234 2.021 -4.214; H 1.496 2.072 -3.905; C 2.157 -2.864 2.946; Si 0.342 -2.482 2.689; C -0.374 -1.768 4.265; C -0.571 -4.057 2.250; O 0.176 -1.402 1.474; H 2.301 -3.591 3.750; H 2.601 -3.278 2.037; H 2.714 -1.962 3.210; H -1.433 -1.530 4.141; H 0.143 -0.848 4.549; H -0.284 -2.470 5.098; H -1.635 -3.864 2.097; H -0.478 -4.803 3.043; H -0.173 -4.497 1.332"}}, {"species": "Y(OSiMe3)2", "name": "bis(trimethylsiloxo)yttrium", "formula": "C6H18O2Si2Y", "spin": "doublet", "⟨S²⟩_in_ωB97M-V": 0.75, "starts_relaxed": {"by the learned potential": 32, "by DFT, until clearly higher": 3}, "in_PBE0-D3(BJ)": {"bonds_to_the_centre": [{"ligand": "OSiMe3", "count": 2, "distances_Å": {"Y–O": 2.001}, "bond_order": 0.98, "relaxed_force_constant_N_per_m": 297, "ligand's_intrinsic_charge_e": -0.44}], "angles_degrees": {"O–Y–O": [111]}, "centre's_charge_e": {"intrinsic": 0.88, "Bader": 1.48}, "centre's_intrinsic_spin_population": 1.0, "dipole_moment_D": 0.78, "highest_filled_level_eV": -4.2, "orbital_gap_eV": 2.4, "zero_point_energy_kJ_per_mol": 602.3, "entropy_at_298_K_J_per_mol_K": 608, "strongest_harmonic_infrared_bands_[cm⁻¹,km/mol]": [[856, 354], [926, 870], [1006, 741], [1271, 223], [3127, 150]], "atoms_Å": "Y 0.000 0.000 0.000; C -1.417 1.597 -3.787; Si -1.078 2.592 -2.238; C -2.574 3.624 -1.804; C 0.406 3.697 -2.516; O -0.754 1.560 -1.000; H -0.551 0.986 -4.055; H -2.268 0.927 -3.644; H -1.642 2.246 -4.637; H -3.447 2.991 -1.633; H -2.396 4.204 -0.895; H -2.819 4.324 -2.606; H 0.231 4.398 -3.336; H 1.290 3.106 -2.765; H 0.633 4.280 -1.620; C 3.192 -2.948 -2.050; Si 1.915 -1.672 -2.532; C 0.663 -2.426 -3.699; C 2.750 -0.217 -3.363; O 1.140 -1.143 -1.182; H 3.728 -3.323 -2.926; H 2.722 -3.801 -1.554; H 3.927 -2.524 -1.362; H 0.153 -3.271 -3.231; H 1.140 -2.788 -4.614; H -0.094 -1.692 -3.985; H 2.018 0.544 -3.645; H 3.278 -0.523 -4.269; H 3.477 0.251 -2.694"}}, {"species": "OSiMe3", "name": "trimethylsiloxyl radical", "formula": "C3H9OSi", "smiles": "C[Si](C)(C)[O]", "spin": "doublet", "⟨S²⟩_in_ωB97M-V": 0.754}], "run_times": ["search over shapes, conformers and spins, with the learned potential OrbMol-v2, 3 runs (14 to 43 atoms): 21 to 362 s each on 4 vCPUs (AMD EPYC).", "PBE0-D3(BJ) relaxations and vibrations, in the DFT code, 2 runs (29 to 43 atoms): 1,150 to 1,490 s each on 16 vCPUs (AMD EPYC, Intel Xeon).", "single points in four functionals, with PBE0's charges and bond orders, in the DFT code, 2 runs (29 to 43 atoms): 464 to 588 s each on 16 vCPUs (AMD EPYC).", "PBE0-D3(BJ) relaxations and vibrations, in the DFT code (14 atoms): 65 s on 4 vCPUs (AMD EPYC).", "single points in four functionals, with PBE0's charges and bond orders, in the DFT code (14 atoms): 90 s on 4 vCPUs (AMD EPYC).", "PBE0 single points without and with spin–orbit coupling, in the DFT code (43 atoms): 51 s on 16 vCPUs (AMD EPYC).", "CCSD(T) in a triple-zeta basis, and MP2 in a quadruple-zeta one, in the DFT code, 2 runs (29 to 43 atoms): 146 to 181 s each on one H200.", "PBE0 single points without and with spin–orbit coupling, in the DFT code (29 atoms): 396 s on 8 vCPUs (AMD EPYC).", "PBE0 single points without and with spin–orbit coupling, in the DFT code (14 atoms): 49 s on 4 vCPUs (AMD EPYC).", "CCSD(T) in a triple-zeta basis, and MP2 in a quadruple-zeta one, in the DFT code (14 atoms): 172 s on 16 vCPUs (AMD EPYC).", "PBE0-D3(BJ) single points of the two unrelaxed fragments, in the DFT code (29 atoms): 51 s on 16 vCPUs (AMD EPYC)."]}